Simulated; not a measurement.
{"formula": "CoIr6Ga5", "space_group": "Immm", "property": "relaxed structure and formation energy", "method": {"name": "r²SCAN", "program": "our DFT code", "known_error": "On magnetic metals in our tests, it missed measured formation enthalpies by 0.08 eV per atom and volumes by 2% on average. Its competing phases and elements may have used any of our builds. Put on one zero, their energies agreed within 0.13 meV per atom in nine of ten, but about one magnetic run in fifty ended in another state."}, "notes": ["A learned potential took the relaxation's first steps, and DFT finished it. No distortion of lower symmetry was looked for, except any that an order of spins or orbitals brings, so the crystal may be unstable against one.", "The values with spin–orbit coupling rest on a further run, with no atom moved and the spins started along c. All the others leave it out. In our tests on six compounds, our DFT code and VASP differed by 0.01 eV per atom on average in the coupling's effect on the formation energy.", "The hull is built from a list of measured and predicted phases of these elements, in the same method. Most of those were relaxed by a learned potential and then loosely by DFT, which in a few left the potential's cell as it was.", "In our tests the cohesive energies of 22 transition metals missed by 0.4 eV per atom on average, and a compound carries its elements' errors in proportion.", "The states at the Fermi level are averaged over about 0.1 eV.", "A label such as Ir1 counts that element's sites, in the structure's order.", "The formation energy is relative to ferromagnetic fcc Co (lower in r²SCAN than its usual form), fcc Ir and α-Ga.", "Our list of phases has no other structure of this formula, so none was compared.", "r²SCAN puts the magnetic metals Cr, Fe and Co too low in energy beside many of their compounds, so one that has been made can seem unstable, most of all where that element is among its competing phases. In our tests, the formation energies of CoSb, Co₂P, Zr₂Co, HfCo₂, FeGe, FeSi and Cr₃Si lay about 0.1 to 0.2 eV per atom above measured ones, but those of Pt's alloys with Cr or Fe (CrPt₃, FePt, FePt₃ and Fe₃Pt) lay about as far below.", "r²SCAN can give a metal moments that are too large, or that the real one lacks, and can choose the wrong order."], "values": {"formation_energy_eV_per_atom": -0.38, "energy_above_hull_meV_per_atom": 0, "cohesive_energy_eV_per_atom": 5.52, "band_gap_eV": 0.0, "states_at_fermi_level_per_eV_per_atom": 0.15, "unenhanced_sommerfeld_coefficient_mJ_per_K2_per_mol_of_atoms": 0.35, "density_g_per_cm3": 15.81, "volume_Å3_per_atom": 13.66, "magnetic_order": "ferromagnetic", "kind_of_order_is_decided_in_this_method": true, "net_moment_μB_per_formula_unit": 2.56, "formation_energy_with_spin_orbit_eV_per_atom": -0.353, "band_gap_with_spin_orbit_eV": 0.0, "states_at_fermi_level_with_spin_orbit_per_eV_per_atom": 0.15, "dimensions_of_bonding": 3, "is_polar": false, "nearest_neighbours_Å": {"Ir–Ga": 2.56, "Co–Ir": 2.62}, "neighbours": {"Co": "8 Ir (4 at 2.62 and 4 at 2.63 Å) and 6 Ga (4 at 2.96 and 2 at 3.01 Å)", "Ir1": "6 Ga (2 at 2.56, 2 at 2.59 and 2 at 2.61 Å), 2 Co at 2.62 Å and 6 Ir (1 at 2.96, 4 at 3.02 and 1 at 3.07 Å)", "Ir2": "7 Ga at 2.59 to 2.65 Å, 1 Co at 2.63 Å and 6 Ir at 2.98 to 3.04 Å", "Ga1": "8 Ir (4 at 2.59 and 4 at 2.62 Å), 2 Co at 3.01 Å and 4 Ga at 3.02 Å", "Ga2": "8 Ir (2 at 2.59, 4 at 2.60 and 2 at 2.61 Å) and 6 Ga (4 at 3.02 and 2 at 3.06 Å)", "Ga3": "8 Ir (2 at 2.56, 4 at 2.61 and 2 at 2.65 Å), 2 Co at 2.96 Å and 4 Ga (2 at 3.02 and 2 at 3.06 Å)"}, "lowest_mixture_of_other_formulas": [{"formula": "IrGa", "space_group": "C2/m", "share_of_atoms": 0.833, "formation_energy_eV_per_atom": -0.441, "structure_is_by_analogy": true}, {"formula": "Co", "share_of_atoms": 0.083}, {"formula": "Ir", "share_of_atoms": 0.083}], "energy_above_that_mixture_meV_per_atom": -12}, "structure": {"cell": {"a": 4.251, "b": 6.03, "c": 12.788}, "sites": [["Co", "2a", 0, 0, 0], ["Ir", "4h", 0, 0.2456, 0.5], ["Ir", "8l", 0, 0.252, 0.1683], ["Ga", "2d", 0.5, 0, 0.5], ["Ga", "4i", 0, 0, 0.3324], ["Ga", "4j", 0.5, 0, 0.1606]], "relaxed_in": "r²SCAN", "before_relaxation": {"source": "a calculated one from the Alexandria database", "space_group": "Immm", "cell": {"a": 4.294, "b": 6.069, "c": 12.936}, "sites": [["Co", "2a", 0, 0, 0], ["Ir", "4h", 0, 0.2478, 0.5], ["Ir", "8l", 0, 0.2509, 0.1676], ["Ga", "2d", 0.5, 0, 0.5], ["Ga", "4i", 0, 0, 0.3327], ["Ga", "4j", 0.5, 0, 0.161]]}}, "notes_on_the_results": {"notes": ["The IrGa in the mixture lies 11 meV per atom below a measured form, which is in space group Pm-3m (COD 1523837)."]}, "run_times": {"relaxation_and_ground_state": ["The learned potential PET-OMat, first guess at the structure, which DFT may not use (12 atoms): 12 s on 4 vCPUs (Intel Xeon).", "Our DFT code, r²SCAN single point, 6 runs (12 atoms): from 12 s (192 k-points, light settings) to 39 s (240 k-points, spin-polarised, light settings) on 4 vCPUs, summing to 2.3 min.", "Our DFT code, r²SCAN single point, 8 runs (spin-polarised): from 10 s (12 atoms, 320 k-points, light settings) to 96 s (48 atoms, 80 k-points, light settings) on 16 vCPUs (AMD EPYC), summing to 4.3 min.", "Our DFT code, r²SCAN relaxation (12 atoms, 240 k-points, spin-polarised, 6 steps): 11 s on 16 vCPUs (AMD EPYC).", "Our DFT code, r²SCAN single point with band energies (12 atoms, 540 k-points, bands at 210 k-points, spin-polarised): 33 s on 16 vCPUs (AMD EPYC).", "Our DFT code, r²SCAN single point with density of states (12 atoms, 135 k-points, 1,080-point k-mesh for the density of states, spin-polarised): 20 s on 16 vCPUs (AMD EPYC).", "Our DFT code, r²SCAN+SOC single point with density of states (12 atoms, 135 k-points, 1,080-point k-mesh for the density of states): 56 s on 16 vCPUs (AMD EPYC).", "Together these used 1.9 vCPU-hours."]}}